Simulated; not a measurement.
{"formula": "Ba2Ca2BiSbN", "space_group": "I4mm", "property": "optical response and colour of a metal", "method": {"name": "r²SCAN+rVV10", "program": "dft", "known_error": "In our tests on 21 metals, its reflectance near 633 nm missed the measured one by 4 percentage points in the median, but by 19 to 28 in copper, TiN and AuAl₂, and in an earlier test by 38 in VN."}, "notes": ["The spectrum is that of independent particles, without local fields or spin–orbit coupling. The free electrons' damping isn't calculated, but taken as 0.1 eV. The transitions between bands are smeared by 0.1 eV, and their lifetimes, which would smooth peaks and dips, are left out.", "A reflectance is a flat surface's at normal incidence, and the colour is that of its mirror reflection in daylight. They and ε are means over polarisations. The film is free-standing and has that mean ε, and the sunlight is AM1.5G. The sphere is far smaller than the wavelength, and a value for a range is a mean over photon energy.", "The lowest plasmon is taken as the first energy at which ε₁ rises through zero with an ε₂ under 2, or under 5 if that zero is sharp. The strongest peak of energy loss can lie far higher."], "structure": {"cell": {"a": 4.974, "c": 17.603}, "sites": [["Ba", "2a", 0, 0, 0], ["Ba", "2a", 0, 0, 0.3228], ["Ca", "4b", 0, 0.5, 0.1591], ["Bi", "2a", 0, 0, 0.7891], ["Sb", "2a", 0, 0, 0.5337], ["N", "2a", 0, 0, 0.1609]], "relaxed_in": "r²SCAN+rVV10", "starting_structure": "a calculated one from the Open Quantum Materials Database"}, "values": {"unscreened_plasma_energy_of_free_electrons_eV": 2.29, "least_unscreened_plasma_energy_over_polarisations_eV": 1.98, "polarisation_of_plasmon_and_onset": "across c", "lowest_plasmon_eV": 1.36, "interband_onset_eV": null, "width_of_clear_window_above_plasmon_eV": 0.51, "reflectance_percent": {"450 nm": 28, "550 nm": 25, "633 nm": 18, "650 nm": 17}, "permittivity_at_633_nm": {"ε1": 6.0, "ε2": 1.2}, "interband_ε2": {"0.5 eV": 24, "0.75 eV": 5.9, "1 eV": 4.7, "1.25 eV": 4.0, "1.5 eV": 1.4, "2 eV": 1.1, "3 eV": 5.7, "5 eV": 11}, "colour_CIELAB": {"L*": 56, "a*": -6, "b*": -6, "C*": 9}, "sunlight_absorbed_by_an_opaque_piece_percent": 72, "daylight_through_a_10_nm_film_percent": 69, "width_of_hyperbolic_range_eV": 0.0, "absorption_of_a_small_sphere_in_water_um2_per_um3": {"400 to 700 nm": 7.7, "700 to 1350 nm": 13}, "mean_interband_ε2_from_800_to_2500_nm": 6.2}, "ground_state": {"method": "r²SCAN+rVV10", "program": "dft", "energy_above_hull_meV_per_atom": 64, "magnetic_order": "none"}, "notes_on_the_results": {"notes": ["The free electrons' plasma energy is 2.29 eV (2.4 across c and 2.0 along c). The plasmon is given for light polarised across c, where the crystal conducts best. With the transitions between bands, the lowest plasmon lies at 1.36 eV, where that polarisation's ε₁ rises through zero and ε₂, with the free electrons' part, is 1.2. By axis, the lowest plasmons are: 1.36 eV across c and none under 8 eV (a zero at 0.93 eV is too damped) along c.", "Up to 8 eV, the mean ε₂ of the transitions between bands has a local peak of 11 at 5.0 eV. For light polarised across c, the ε₂ of the transitions between bands is already over 1 at 0.3 eV, the lowest energy that is looked at, so no onset is given. But it falls under 1 higher up. Counting only energies below 5 eV, it stays there longest from 1.36 eV, and that stretch ends at 1.86 eV. It stays under 1 from the plasmon up to 1.86 eV, which is a clear window of 0.51 eV.", "Between 0.5 and 5 eV, a small sphere of it in water absorbs with its most prominent peak at 1.27 eV, where its cross-section for each volume is 25 μm² per μm³ and ε is −1.4 + 2.6i for the polarisation that absorbs most. By 5 eV that cross-section has risen further, to 40. The sphere's plasmon needs ε₁ near −3.5 and a small ε₂.", "From 5.33 eV to 5.86 eV, ε₁ is negative for one polarisation and positive for another, and that is the widest of several such stretches. But to count as hyperbolic it has to be larger in size than ε₂ in both, and no such range is 0.05 eV wide. Within that stretch it comes nearest at 5.44 eV, where ε is −1.6 + 7.1i across c and 1.4 + 6.0i along c."]}, "run_times": {"this_property": ["r²SCAN+rVV10 single point with independent-particle optics (7 atoms, 288 k-points, 144-point k-mesh for the optics, 117 bands, k·p interpolation between the k-points): 67 s on 4 vCPUs (AMD EPYC)."]}}